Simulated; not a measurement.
{"formula": "C12H8FeMoN2O4", "space_group": "P2_1/m", "property": "lattice thermal conductivity", "of": {"temperature_K": 300}, "method": {"name": "the phonons' Boltzmann equation with three-phonon, four-phonon and isotope scattering but none by spins, and wave-like tunnelling between branches, on forces from r²SCAN+rVV10", "program": "The DFT code, phono3py 4.13 and FourPhonon 1.3, with our own scripts for the force constants", "known_error": "In our tests near 300 K, some in PBEsol, crystals that were too anharmonic for this method or had imaginary modes came out at 0.3 to 4 times the measured value."}, "notes": ["The forces are those of the ferromagnetic state that was calculated, at 0 K. Heat that the spins carry is left out, and so is their scattering of phonons. That scattering would lower the lattice's part, above all where the spins are disordered. In our test at 300 K, MnF₂, MnO and MnTe, and NiO and Fe₂O₃ with a U, came out at 0.7 to 1.4 times their measured conductivities, but Cr₂O₃ at 3.4 times.", "An element's sites are numbered in the order in which the structure lists them.", "Wavevectors q are in the reciprocal axes of the conventional cell.", "The remaining notes are on the crystal's structure and ground state.", "Without a U, the gap in r²SCAN+rVV10 of a compound with moments on an open d shell can be several times too narrow.", "r²SCAN+rVV10 can choose the wrong magnetic order, or give one to a crystal that really has none."], "caution": "Some of these results are doubtful; see the notes after them.", "values": {"conductivity_W_per_m_K": null}, "structure": {"cell": {"a": 8.791, "b": 6.303, "c": 10.484, "beta": 100.61}, "sites": [["N", "2e", 0.0682, 0.25, 0.3885], ["N", "2e", 0.1436, 0.25, 0.1556], ["H", "2e", 0.1225, 0.25, 0.8341], ["H", "2e", 0.1308, 0.25, 0.5874], ["H", "2e", 0.3087, 0.25, 0.0387], ["H", "2e", 0.5566, 0.25, 0.1925], ["H", "2e", 0.6261, 0.25, 0.9759], ["H", "2e", 0.6403, 0.25, 0.4366], ["H", "2e", 0.8356, 0.25, 0.8389], ["H", "2e", 0.8593, 0.25, 0.6262], ["Fe", "2e", 0.2885, 0.25, 0.34], ["Mo", "2e", 0.4975, 0.25, 0.6831], ["C", "2e", -0.0096, 0.25, 0.1597], ["C", "2e", 0.0332, 0.25, 0.5071], ["C", "2e", 0.0782, 0.25, 0.924], ["C", "2e", 0.1856, 0.25, 0.0402], ["C", "2e", 0.6768, 0.25, 0.1818], ["C", "2e", 0.7158, 0.25, 0.0622], ["C", "2e", 0.7598, 0.25, 0.4231], ["C", "2e", 0.7926, 0.25, 0.2969], ["C", "2e", 0.874, 0.25, 0.0477], ["C", "2e", 0.881, 0.25, 0.5278], ["C", "2e", 0.9222, 0.25, 0.9272], ["C", "2e", 0.9499, 0.25, 0.2847], ["O", "2e", 0.3747, 0.25, 0.7929], ["O", "2e", 0.3854, 0.25, 0.5227], ["O", "4f", 0.3837, 0.5169, 0.2946]], "relaxed_in": "r²SCAN+rVV10", "starting_structure": "a measured one from the Crystallography Open Database"}, "ground_state": {"method": "r²SCAN+rVV10", "program": "dft", "energy_above_hull_meV_per_atom": 173, "magnetic_order": "ferromagnetic", "kind_of_order_is_decided_in_this_method": false}, "notes_on_the_results": {"notes": ["The conductivity isn't settled, since the calculation gives its phonons a mean width of 8.9% of their frequencies, which is too wide for the method, whose limit is 8%. That width may be the method's error, since the crystal has stiff bonds, with phonons up to 3189 cm⁻¹, and where such bonds swing, as in a molecular ion, this method can overstate four-phonon scattering. Without four-phonon scattering, whose calculated rates are unsure once they are so high, the mean width would be 2.5%. The fitted force constants give no imaginary phonon.", "Much of the heat would pass by tunnelling between modes, which this method overestimates in a crystal of weakly bound layers, chains or molecules. The solution itself came to 1.43 W/(m K), as a mean over directions. That and the figures below may be far off, and count as no values. In our tests, crystals that were too anharmonic mostly came out at 0.4 to 0.9 times their measured conductivities, but CuI at 4 times. The force constants were fitted to the forces in 70 randomly displaced supercells, with Born charges found by perturbation theory with PBEsol+U, on the crystal as relaxed in that, with a U of 3.5 eV on Fe and 4.38 eV on Mo.", "By direction, the solution came to 2.06 W/(m K) along a, 0.59 along b and 1.66 along c. The lowest isn't settled, since much of it is tunnelling between modes, which this method overestimates across weakly bound layers or chains. The middle principal value, 1.65, may be too high, since 78% of it is tunnelling between modes, which this method overestimates across weakly bound chains or molecules.", "The heat capacity is 1.74 MJ/(m³ K). In displacements as large as classical thermal motion's, the cubic forces are 13% of the harmonic ones. The strongest bonds set that figure, which says little of a loosely held atom. Over all the modes, most of which carry little heat, the phonons' widths are on average 8.9% of their frequencies, and would be 2.5% without four-phonon scattering. Four-phonon collisions make 29% of the scattering of those that carry the heat.", "Half of the heat is carried by phonons below 29 cm⁻¹, and nine tenths below 146, in a spectrum that reaches 3189 and whose widest gap runs from 1643 to 3152. Half is carried by free paths of over 9.8 nm, in modes that hold 0.55% of the heat capacity. Half is carried by phonons that are faster than 2.1 km/s, and half by those that live longer than 4.7 ps. These medians follow whichever modes still carry the heat, so more scattering can raise them.", "By frequency, in steps of 25 cm⁻¹ from zero, the shares of the heat are 21, 50, 8, 4, 4, 3, 3, 2 and 1%, with 5% above 225. By branch, counted from the lowest at each wavevector, the first 6 carry 30, 27, 8, 4, 3 and 2%, and the other 162 together 26%.", "These are the 8 modes with the largest shares of the heat on this mesh of 75 wavevectors, each with its number of equivalent wavevectors, its frequency, speed and lifetime, and their joint share: branch 2 at q = (0, 0, 1/3), ×2, 27 cm⁻¹, 3.0 km/s, 8.2 ps, 7.2%; branch 2 at q = (1/5, 0, 0), ×2, 23 cm⁻¹, 2.8 km/s, 13 ps, 5.8%; branch 1 at q = (0, 1/5, 1/3), ×4, 28 cm⁻¹, 2.5 km/s, 5.8 ps, 5.4%; branch 1 at q = (1/5, 1/5, 0), ×4, 27 cm⁻¹, 2.4 km/s, 6.3 ps, 5.3%; branch 2 at q = (1/5, 0, −1/3), ×2, 26 cm⁻¹, 2.5 km/s, 10 ps, 5.3%; branch 1 at q = (1/5, 0, −1/3), ×2, 12 cm⁻¹, 2.1 km/s, 13 ps, 5.2%; branch 1 at q = (0, 0, 1/3), ×2, 9 cm⁻¹, 1.4 km/s, 24 ps, 4.3%; branch 3 at q = (1/5, 0, 0), ×2, 31 cm⁻¹, 3.6 km/s, 5.1 ps, 3.7%. The modes nearest Γ also stand for the longer waves that the mesh misses, so their shares, and those of the lowest frequencies, depend on the mesh. The four-phonon rates are sampled at random, so the lifetime and share of a mode that is scattered mostly that way can be far off.", "It would be 26% higher without four-phonon scattering, the same with one isotope of each element, and the same by relaxation times, which treat every collision as resisting the flow. Tunnelling between modes gives 70% of it, or 1.00 W/(m K), which is left out of the shares of the heat above. Our own correction for the longest sound waves, which phono3py's mesh samples poorly, gives 7% of the conductivity. In grains of 100 nm, whose walls scatter every phonon, it is 1.38 W/(m K), or 97% as much. That includes 1.00 W/(m K) of tunnelling, which was calculated again with the walls' scattering added to the modes' widths. Of the heat in those grains, tunnelling aside, half is carried below 31 cm⁻¹ and nine tenths below 155, and the lowest three branches carry 61%. Tunnelling isn't calculated again for the mean values without four-phonon scattering and with one isotope of each element, but is held at 1.00 W/(m K).", "By the fitted force constants, the lowest optical mode at Γ is 42 cm⁻¹, moving the atoms mostly along b, with 81% of its kinetic energy on C (14% on C10 and 14% on C11); and the lowest mode of the waves that double the cell, at q = (0, 0, 1/2), is 10 cm⁻¹, moving the atoms mostly along b, with 38% of its kinetic energy on C, 23% on Mo, 16% on O and 13% on Fe. Under 40 cm⁻¹ the fit can be off by tens of cm⁻¹, and can hide a weak instability. A mode can be low because its atoms are heavy, so these shares needn't show which atom is held most loosely.", "At 300 K its phonons are strongly damped. Heat then also shifts their frequencies, which is left out, and can change the value by a third or more. The widths and the four-phonon share may be too high, and the conductivity too low, since the crystal has stiff bonds, with phonons up to 3189 cm⁻¹, and where such bonds swing, as in a molecular ion, this method can overstate four-phonon scattering. Hydrogen's zero-point motion is large, and its effect on the force constants is left out. In our test, r²SCAN gave LiH 1.5 times its measured conductivity, and NaH 3 times a pressed pellet's.", "In its harmonic spectrum, by frozen waves, a mode at Γ or on the zone's boundary is too soft, beside the calculation's noise, to be sure of its frequency or that it's real.", "The remaining notes are on the crystal's structure and ground state.", "The crystal's relaxation moved far from the starting structure.", "Its volume ends 6% smaller than in the measured structure from which it began. The calculation leaves out thermal and zero-point expansion.", "The magnetic order is undecided, since the lowest states are too close to rank with confidence."]}, "run_times": {"this_property": ["Drawing of randomly displaced supercells: 10 s on 4 vCPUs (Intel Xeon).", "r²SCAN+rVV10 single point, 74 runs (spin-polarised): from 46 s (168 atoms, 6 k-points) to 6.3 min (280 atoms, 9 k-points) on 16 vCPUs, summing to 2.7 h.", "PBEsol+U single point, 2 runs (56 atoms, 18 k-points, spin-polarised): 23 to 34 s each on 16 vCPUs (Intel Xeon).", "PBEsol+U search for the lowest filling of the orbitals (56 atoms, 9 k-points, spin-polarised, light settings): 8.0 min on 4 vCPUs (Intel Xeon).", "PBEsol+U relaxation, 2 runs (56 atoms, spin-polarised): 64 s (60 k-points, 2 steps) and 77 s (18 k-points, 12 steps) on 16 vCPUs (Intel Xeon).", "PBEsol+U single point with band energies, 4 runs (56 atoms, 60 k-points, spin-polarised): from 31 s (bands at 10 k-points) to 78 s (bands at 44 k-points) on 16 vCPUs (Intel Xeon), summing to 4.0 min.", "PBEsol+U DFPT permittivity and Born charges with their ground state (56 atoms, 40 k-points, 96-point k-mesh for the field's response in a reduced basis, spin-polarised): 13 min on 32 vCPUs (Intel Xeon).", "phono3py and FourPhonon, phonon Boltzmann transport with three-phonon scattering and randomly sampled four-phonon processes, after a fit of force constants to given forces (56 atoms, 75 three-phonon q-points): 21 min on 32 vCPUs (AMD EPYC).", "Together these used 64 vCPU-hours."]}}